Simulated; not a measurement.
{"formula": "Sr3GaN3", "space_group": "P6_3/m", "property": "point defect", "of": {"defect": "Li on Sr's site"}, "method": {"name": "HSE06 supercell at one k-point, with the atoms held where r²SCAN left them after a search in PBEsol, and corrected for its size", "program": "VASP 6.6.1, with our DFT code for the band gap and the permittivities, and pydefect 0.10.1 for the correction"}, "notes": ["Charges from +1 to −1 were calculated, in a supercell of 84 atoms whose images lie 10.8 Å apart. There, at one mean-value k-point, away from Γ, VASP relaxed nine defect structures with PBEsol, and then, with r²SCAN, the best at each charge that the defect held. A relaxation stops, often at its first step in the second functional, once it is predicted to gain under 4 meV more in the first or 8 meV in the second, and that gain is counted. One that runs out of steps may have up to 50 meV left. The size correction (after Kumagai and Oba) uses a static permittivity of 13.7 to 14.3 by axis.", "Only the nearest neighbours are listed, so longer bonds may be left out."], "caution": "Some of these results are doubtful; see the notes after them.", "structure": {"cell": {"a": 7.57, "c": 5.408}, "sites": [["Sr", "6h", 0.358, 0.0719, 0.25], ["Ga", "2c", "1/3", "2/3", 0.25], ["N", "6h", 0.0956, 0.693, 0.25]], "relaxed_in": "r²SCAN", "starting_structure": "a measured one from the Crystallography Open Database"}, "values": {"host_band_gap_eV": 1.42, "stable_charges": [0, -1], "transition_levels": [{"charges": "0/-1", "above_valence_band_eV": 0.46, "below_conduction_band_eV": 0.96}]}, "ground_state": {"method": "r²SCAN", "program": "our DFT code", "energy_above_hull_meV_per_atom": 0, "magnetic_order": "none"}, "notes_on_the_results": {"notes": ["VASP then ran HSE06 on three of the defect's structures and on the perfect cell, with the atoms held. Those are the states that were stable in r²SCAN or might become so, and the hybrid hasn't tested any other charge. The valence-band top is the perfect cell's highest level, moved by r²SCAN's step from its k-point to the true top, and the gap of 1.4 eV is HSE06's by our DFT code.", "As the Fermi level rises through the gap, the defect's charge goes from 0 to −1. (0/−1) lies 0.46 eV above the valence-band top and 0.96 eV below the conduction-band bottom. No positive state was found to be stable in the gap.", "Counting from the valence-band top, the study from r²SCAN's energies, in the same gap, has (0/−1) at 0.60 eV.", "At a charge of −1, it has 3 N at 2.25 to 2.31 Å and 1 Ga at 2.52 Å, where Sr had 5 N at 2.55 to 2.72 Å and 1 Ga at 2.98 Å (of which 2 N are now 3.39 Å away), and lies 0.7 Å off the site. At a charge of 0, with one unpaired electron and 57% of the atoms' spin on one N, it has 3 N at 2.17 to 2.27 Å and 1 Ga at 2.50 Å, where Sr had 5 N at 2.55 to 2.72 Å and 1 Ga at 2.98 Å (of which 2 N are now 3.43 to 3.49 Å away), and lies 0.8 Å off the site.", "At a charge of 0, HSE06 leaves a force of 0.7 eV/Å, net of any in the perfect cell, on an atom, so that state might gain up to some tenths of an eV by relaxing.", "The remaining notes are on the crystal's structure and ground state.", "At its size, the gap in r²SCAN is typically 20 to 40% too narrow, by our tests, and can be under half the real one."], "on_the_method": {"known_error": "Only two deep acceptors' levels were checked, which were 0.06 and 0.13 eV deeper than measured."}}, "run_times": {"this_property": ["Our DFT code, r²SCAN single point (14 atoms, 45 k-points): 5 s on 4 vCPUs (Intel Xeon 6975P-C).", "Our DFT code, HSE06 single point with band energies (14 atoms, 80 k-points, bands at 1 k-point): 49 s on 16 vCPUs (AMD EPYC).", "Our DFT code, r²SCAN single point with band energies (14 atoms, 96 k-points, bands at 4 k-points): 10 s on 4 vCPUs (AMD EPYC).", "Our DFT code, r²SCAN DFPT Γ-point phonons, permittivity and Born charges with their ground state (14 atoms, 96 k-points, further k-points of its own for the field's response): 2.0 min on 4 vCPUs (AMD EPYC 9R45).", "pydefect, finite-size charge corrections, 21 runs: 2 to 7 s each on 4 vCPUs (AMD EPYC), summing to 77 s.", "Its runs, timed or not, include those on the perfect crystal, and the semilocal search for the defect's structures."]}}